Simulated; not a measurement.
{"formula": "Ba2LuCu3O6", "space_group": "P4/mmm", "property": "Bader charges", "method": {"name": "r²SCAN+U (U = 3 eV on Cu), with Bader's analysis of the density", "program": "our DFT code", "known_error": "In our tests on over 100 crystals, our DFT code's and VASP's mean charges of an element differed by 0.01 e in the median, and by about 0.3 e at most, in perchlorates, where our DFT code's match a calculation with all the electrons."}, "notes": ["Sites are numbered by element in the order of the structure's list, and are given only where an element's atoms differ by 0.05 e or more.", "A Bader charge is not an oxidation state: in a salt it's usually smaller, and in an alloy it also counts how the atoms share the space.", "Our own script averages the atoms' charges, and gives any maximum of the density on a bond between two like atoms of a non-metal or metalloid to those atoms.", "The remaining notes are on the crystal's structure and ground state.", "In our tests on ten oxides and oxychlorides of divalent Cu, the gap in r²SCAN with a U missed measured ones by 0.4 eV on average, and was from 1.0 too narrow to 0.4 too wide.", "r²SCAN+U can choose the wrong magnetic order, or give one to a crystal that really has none."], "structure": {"cell": {"a": 3.836, "c": 11.857}, "sites": [["Ba", "2g", 0, 0, 0.304], ["Lu", "1a", 0, 0, 0], ["Cu", "1d", 0.5, 0.5, 0.5], ["Cu", "2h", 0.5, 0.5, 0.1346], ["O", "2h", 0.5, 0.5, 0.3472], ["O", "4i", 0, 0.5, 0.1172]], "relaxed_in": "r²SCAN+U (U = 3 eV on Cu)", "starting_structure": "a measured one from the Crystallography Open Database"}, "values": {"mean_charges_e": {"Ba": 1.53, "Lu": 2.22, "Cu": 0.86, "O": -1.31}, "charges_of_unlike_sites_e": {"Cu1": 0.38, "Cu2": 1.1}, "mean_basin_volumes_Å3": {"Ba": 23.6, "Lu": 11.4, "Cu": 13.7, "O": 12.5}}, "ground_state": {"method": "r²SCAN+U", "program": "our DFT code", "energy_above_hull_meV_per_atom": 4, "magnetic_order": "antiferromagnetic"}, "run_times": {"this_property": ["Our DFT code, r²SCAN+U single point with Bader charges (24 atoms, 100 k-points, spin-polarised): 28 s on 16 vCPUs (AMD EPYC)."]}}